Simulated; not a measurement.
{"material": "amorphous In₈₄Sn₁₆ oxide", "family": "amorphous oxide semiconductors", "design": {"base": "In", "second": "Sn", "second_percent": 16, "third": null, "third_percent": 0, "fourth": null, "fourth_percent": 0}, "nominal_atomic_percent": {"In": 32.56, "O": 61.24, "Sn": 6.2}, "method": "One cell of this glass, which learned potentials quenched from the melt and DFT then relaxed. One cell's values scatter about the glass's. Springs kept the hot anions from pairing. So fast a quench leaves more disorder than a real glass has, and the composition may really crystallise or unmix. VASP then calculated the cells in r²SCAN+rVV10 at one k-point, without spin. A cell counts as relaxed if no force is over 0.15 eV/Å. A learned potential proposes how the ions follow a strain or a field, and directions in which it slides are pinned. That can leave one cell's modulus a fifth too high. The moduli are Voigt's averages, an upper bound. Neighbours are counted within 1.32 times the cation's usual distance to its three nearest anions, and their means are over the cations. The mean bond length averages each kind of bond's median. The formation energy is from the elements' crystals and molecules, whose runs had their own cutoff and k-meshes, with no correction. The electrons' responses are plain r²SCAN's. ε∞ is from our DFT code, by perturbation theory on a 3×3×3 mesh, with the cells as VASP had relaxed them. The ions' part of κ is VASP's, with Born charges from a finite field at one k-point. The spectrum is VASP's, of independent electrons on a 3×3×3 mesh, with the empty bands raised by HSE06's shift. Tauc's line is fitted where α is 30,000 to 200,000 per cm, and no gap is given where it ends well below the cells' lowest transitions. The index is at 633 nm, from our DFT code's ε∞, with that spectrum's dispersion.", "check_against_measurements": {"summary": "Against measurements on dense films and bulk glasses of oxides and oxynitrides, this method's mean error, and its root-mean-square error in a change, were: density 1% low and 5% (45 cases); Young's modulus 18% low and 21% (29 cases); index 1% high and 3% (34 cases); dielectric constant κ 3% low and 37% (76 cases); Tauc gap 13% low and 23% (31 cases, and 1 with no value). Over amorphous materials of all sorts, they were 1% high and 2% for 50 bond lengths, and 1% high and 13% for 53 coordination numbers. No formation energy or thermal conductivity was compared. Those cases had ε∞ from VASP's finite field at one k-point, so the index and κ with our DFT code's ε∞ haven't been compared with measurements.", "properties": {"density": {"bar": "met", "least_change_taken_as_resolved": "12%"}, "Young's modulus": {"bar": "missed, with an error in a change of 21% (23% among films), against a bar of 11% and 64% for predicting no change", "least_change_taken_as_resolved": "26%"}, "refractive index": {"bar": "missed, with an error in a change of 4.1% among films, against a bar of 3.5% and 19% for predicting no change", "least_change_taken_as_resolved": "7%"}, "dielectric constant κ": {"bar": "missed, with an error in a change of 37% (45% among films), against a bar of 15% and 90% for predicting no change", "least_change_taken_as_resolved": "57%"}, "mean bond length": {"bar": "missed, with an error in a change of 2.7% among films, against a bar of 2% and 22% for predicting no change", "least_change_taken_as_resolved": "4%"}, "mean coordination number": {"bar": "missed, with an error in a change of 13% (15% among films), against a bar of 10% and 69% for predicting no change", "least_change_taken_as_resolved": "17%"}}}, "atoms_in_the_cell": {"In": 32, "O": 60, "Sn": 6}, "density_g_per_cm3": 6.831, "youngs_modulus_gpa": 98.68, "mean_coordination": 5.737, "mean_bond_length_angstrom": 2.151, "formation_energy_ev_per_atom": -1.77, "static_dielectric_constant": 17.638, "refractive_index": 2.22, "bulk_modulus_gpa": 114.25, "shear_modulus_gpa": 36.385, "electronic_dielectric_constant": 4.537, "hse06_gap_between_levels_at_gamma_ev": 2.0, "failures": [], "structure_from_the_learned_potential": {"cubic_cell_side_angstrom": 10.938, "positions_angstrom": {"In": [[9.994, 9.728, 8.397], [5.092, 6.065, 6.14], [0.777, 6.722, 3.478], [3.671, 8.237, 2.951], [8.777, 9.011, 2.82], [4.712, 9.67, 6.045], [6.494, 7.251, 0.776], [1.821, 7.054, 6.709], [6.587, 5.44, 3.443], [0.396, 10.775, 0.316], [5.573, 2.63, 5.5], [0.384, 2.249, 3.257], [9.953, 2.894, 10.921], [10.742, 4.444, 6.146], [7.092, 8.314, 8.691], [10.846, 2.028, 8.168], [9.393, 6.004, 1.018], [0.67, 9.749, 5.147], [7.87, 10.795, 0.298], [8.858, 7.143, 5.706], [6.228, 0.595, 8.456], [7.884, 3.45, 7.528], [3.01, 2.491, 7.483], [3.104, 0.828, 4.064], [6.035, 2.502, 0.454], [4.27, 7.571, 9.103], [5.4, 4.606, 9.031], [2.329, 2.39, 0.652], [3.874, 5.329, 1.226], [9.416, 6.014, 8.734], [4.118, 10.122, 0.191], [2.258, 10.095, 7.941]], "O": [[0.298, 1.762, 1.258], [2.919, 8.285, 0.909], [1.084, 0.363, 3.836], [9.921, 8.541, 4.421], [10.856, 6.359, 5.292], [6.597, 2.941, 9.339], [2.769, 10.452, 5.861], [5.116, 0.675, 4.73], [10.2, 0.694, 9.614], [6.958, 9.49, 1.77], [0.775, 3.972, 4.334], [6.402, 1.484, 2.388], [6.797, 4.217, 1.664], [1.981, 8.242, 4.237], [2.6, 5.749, 2.952], [10.071, 10.8, 6.482], [8.04, 10.142, 9.265], [7.366, 3.529, 4.384], [7.793, 10.469, 4.287], [9.609, 4.046, 1.791], [1.175, 3.518, 7.433], [5.923, 6.591, 8.11], [2.287, 6.973, 9.066], [5.819, 0.509, 10.585], [9.353, 1.714, 3.685], [2.937, 5.486, 5.919], [2.41, 0.388, 0.191], [8.029, 6.93, 2.324], [3.412, 4.207, 8.657], [5.242, 8.9, 4.195], [0.417, 5.847, 7.789], [5.909, 4.178, 6.944], [3.3, 2.589, 5.38], [9.665, 2.575, 6.449], [5.12, 6.702, 2.3], [5.736, 8.617, 10.373], [4.711, 1.404, 7.377], [9.602, 10.086, 1.26], [2.574, 2.624, 2.819], [0.793, 8.863, 7.116], [1.0, 3.189, 10.105], [8.954, 7.929, 7.716], [4.132, 10.429, 2.351], [8.09, 6.729, 10.322], [9.409, 3.712, 9.046], [2.089, 5.493, 0.225], [6.905, 6.673, 5.105], [4.147, 3.363, 0.49], [3.77, 9.611, 9.115], [0.03, 7.328, 1.674], [0.496, 9.068, 9.988], [8.233, 1.92, 0.68], [1.713, 1.038, 8.208], [4.873, 4.54, 4.358], [5.054, 5.995, 10.553], [6.24, 9.719, 7.369], [8.812, 5.255, 6.847], [3.872, 7.82, 6.848], [7.267, 1.557, 6.68], [10.76, 6.003, 10.311]], "Sn": [[2.84, 4.241, 4.298], [1.588, 4.903, 9.2], [1.304, 7.408, 10.926], [8.007, 2.816, 2.61], [8.74, 0.934, 5.456], [6.017, 10.597, 3.231]]}}, "structure_relaxed_by_dft": {"cubic_cell_side_angstrom": 10.913, "positions_angstrom": {"In": [[9.982, 9.702, 8.388], [5.08, 6.074, 6.13], [0.769, 6.672, 3.477], [3.648, 8.196, 2.975], [8.777, 8.984, 2.816], [4.691, 9.692, 6.06], [6.486, 7.253, 0.793], [1.813, 7.052, 6.667], [6.583, 5.435, 3.431], [0.41, 10.742, 0.327], [5.563, 2.631, 5.457], [0.374, 2.285, 3.222], [9.932, 2.869, 10.871], [10.711, 4.435, 6.124], [7.088, 8.289, 8.683], [10.81, 2.0, 8.113], [9.371, 5.97, 1.02], [0.666, 9.75, 5.144], [7.849, 10.761, 0.301], [8.819, 7.144, 5.699], [6.22, 0.584, 8.439], [7.852, 3.451, 7.496], [3.004, 2.461, 7.46], [3.086, 0.827, 4.034], [6.031, 2.492, 0.446], [4.257, 7.558, 9.094], [5.381, 4.599, 9.014], [2.329, 2.395, 0.625], [3.876, 5.316, 1.226], [9.401, 6.001, 8.712], [4.121, 10.096, 0.203], [2.256, 10.06, 7.939]], "O": [[0.304, 1.759, 1.239], [2.907, 8.257, 0.923], [1.056, 0.39, 3.824], [9.891, 8.552, 4.445], [10.799, 6.348, 5.28], [6.581, 2.926, 9.303], [2.735, 10.443, 5.842], [5.101, 0.68, 4.717], [10.174, 0.7, 9.606], [6.945, 9.448, 1.773], [0.777, 4.009, 4.297], [6.392, 1.473, 2.392], [6.796, 4.215, 1.647], [1.956, 8.205, 4.264], [2.612, 5.763, 2.946], [10.053, 10.807, 6.492], [8.03, 10.126, 9.242], [7.367, 3.529, 4.373], [7.782, 10.444, 4.276], [9.612, 4.02, 1.8], [1.171, 3.49, 7.38], [5.911, 6.575, 8.093], [2.282, 6.956, 9.059], [5.807, 0.51, 10.564], [9.335, 1.704, 3.666], [2.946, 5.488, 5.884], [2.42, 0.386, 0.194], [8.03, 6.9, 2.345], [3.404, 4.183, 8.63], [5.211, 8.877, 4.215], [0.424, 5.833, 7.762], [5.868, 4.16, 6.919], [3.293, 2.581, 5.361], [9.629, 2.58, 6.407], [5.12, 6.693, 2.306], [5.731, 8.612, 10.36], [4.668, 1.317, 7.361], [9.588, 10.054, 1.256], [2.578, 2.634, 2.797], [0.773, 8.846, 7.11], [1.0, 3.176, 10.057], [8.946, 7.912, 7.707], [4.113, 10.398, 2.356], [8.071, 6.726, 10.308], [9.382, 3.707, 9.013], [2.082, 5.456, 0.235], [6.877, 6.661, 5.1], [4.155, 3.358, 0.485], [3.784, 9.601, 9.1], [0.022, 7.309, 1.683], [0.5, 9.036, 9.972], [8.214, 1.913, 0.673], [1.698, 1.022, 8.207], [4.872, 4.518, 4.316], [5.044, 5.991, 10.534], [6.249, 9.682, 7.348], [8.769, 5.254, 6.83], [3.846, 7.824, 6.845], [7.236, 1.55, 6.658], [10.732, 5.982, 10.296]], "Sn": [[2.847, 4.231, 4.273], [1.589, 4.889, 9.17], [1.298, 7.379, 10.911], [7.995, 2.804, 2.598], [8.715, 0.933, 5.436], [6.001, 10.557, 3.235]]}}, "run_times": ["r²SCAN response to a field in our DFT code, 3 runs (98 atoms): 27 to 31 s each on one H100."]}